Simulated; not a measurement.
{"material": "amorphous SiO₂/largely crystalline HfO₂ with an oxide layer of Sr, at 3.6×10¹⁴ cations/cm²", "family": "thinner and thicker dipole layers between amorphous silica and largely crystalline hafnia", "design": {"dopant": "Sr", "codopant": null, "share": 50, "cations": 4}, "added_cations_1e14_per_cm2": {"Sr": 3.63}, "method": "Learned potentials made this structure. NEP89 quenched the two films, and PET-MAD relaxed them, and then, with every mass set to 25 u, melted the middle of the stack at 5000 K, held it at 3200 K for 4.5 ps, cooled it to 1400 K in 9 ps and then to 100 K, and relaxed it. r²SCAN at 500 eV (PAW, Γ point, dipole correction) then relaxed it for up to 12 steps, towards 0.12 eV/Å. Atoms tagged 0 stayed where the potentials put them, and those tagged 2 moved as one body. The undoped stacks' and crystalline oxides' values were calculated beforehand in the DFT code, with the same PAW files. A threshold shift is the vacuum step of a blank, which is the same stack with a layer of HfO₂, less this stack's. The blank's layer has as many cations as this one. What HSE06 adds to the blank is taken from a blank with eight. No cell was tested for whether bonds still join the silica to the hafnia.", "check_against_measurements": "At this dose the method failed its check. With La, Al and Y, mean shifts from the blank were 0.165 V off, where predicting no shift gives 0.166, though the three came out in the measured order. From the stack with no layer, which wasn't the check's zero, they were 0.05 V off. The measured values were interpolated or scaled from other doses, and the other elements and quantities are unchecked at this one. Measured with Sr alone, in other stacks: the most negative of five caps of unknown dose (Kirsch et al., Applied Physics Letters, 2008), whose shifts were 0.25 to 0.6 V in size (Sivasubramani et al., VLSI Symposium 2007).", "limits": "There is no silicon channel, gate metal or fixed charge, and the layer was put at the interface by hand. The potentials have no explicit long-range electrostatics. PET-MAD's energies favour large dipoles more than r²SCAN's do, so it probably exaggerates differences between layers. The slab's free faces can set its gap. The melt's height is fixed by an assumed volume for each oxide, which the added thickness mostly repeats.", "note": "This is one small glass. Its step scatters from glass to glass by 0.6 to 1.2 V, depending on the layer, so only the mean of many is a prediction. A state's shares are as the DFT code divides it among the atoms, and another division would give other shares.", "zero_of_the_shifts": "The blank only adds HfO₂ to HfO₂, which should shift nothing, yet its vacuum step lies 0.21 ± 0.05 V from that of the stack with no layer, for an unknown cause. So the zero of these shifts is unsure by about that much, and those from the blank were mostly more negative than the measured ones.", "threshold_shift_of_all_cells_V": {"mean": -0.639, "standard_error": 0.076, "cells": 128, "mean_from_the_stack_with_no_layer": -0.425}, "r2SCAN": {"vacuum_step_hafnia_less_silica_eV": -0.001, "slab_gap_eV": 3.785, "highest_filled_state_shares": {"O": 0.95, "Si": 0.0, "Hf": 0.04, "Sr": 0.0}, "lowest_empty_state_shares": {"O": 0.67, "Si": 0.25, "Hf": 0.02, "Sr": 0.06}, "threshold_shift_V": -1.874, "largest_force_left_eV_per_angstrom": 0.096, "dopants": {"Sr": {"effective_coordination_number": 5.54, "oxygen_bond_angstrom": 2.559, "share_of_its_oxygens_on_Si": 0.65, "share_of_its_oxygens_on_Hf": 0.71}}, "Si_O_Si_bridges": 42, "oxygens_on_one_Si": 12, "O_O_bonds": 0}, "structure_from_the_learned_potentials": {"cell_angstrom": [10.5, 10.5, 28.0], "elements": "O Si Si Si O O O Si O O O Si Si O Si O Si Si Si O Si O O Si O O O Si Si O O O O O Si O O Si O O Si O O O O Si O O Si O O O O Si O Si O O O Si Si O O Si O O O O O O O O Hf O O Hf O O O O Hf O O Hf Hf O Hf O O O Hf O Hf O O O O O Hf O Hf O O O Hf O O Hf O O Hf Hf O O Hf O O O O Hf Hf O O O O Hf O Hf O O Hf O O O Hf O O O Hf O Hf O O Hf Sr Sr O O Sr O O Sr", "tags": "11100011111001000110111001011001110001011000001100101011000001110010000121212211121221122211111221212111221211112122221122111122221211222222112111111111", "positions_angstrom": [[1.812, 3.153, 11.797], [1.977, 4.239, 10.576], [6.375, 7.411, 9.286], [1.159, 3.825, 6.062], [6.919, 7.622, 6.077], [6.469, 1.469, 6.299], [0.338, 4.207, 9.995], [1.12, 2.05, 12.756], [9.952, 2.029, 12.568], [5.61, 2.724, 13.944], [8.592, 9.126, 14.701], [8.874, 3.632, 6.387], [10.361, 4.846, 8.562], [1.376, 2.315, 14.309], [3.841, 4.795, 5.865], [1.033, 4.197, 7.648], [7.846, 0.888, 6.976], [7.234, 0.917, 10.072], [4.61, 9.871, 10.055], [4.77, 3.497, 5.466], [6.642, 6.69, 12.248], [10.326, 0.99, 10.302], [4.694, 5.021, 14.818], [8.081, 8.376, 6.961], [1.217, 0.791, 8.298], [6.066, 5.167, 12.568], [1.856, 8.238, 7.479], [5.946, 4.322, 13.993], [0.645, 10.385, 9.494], [8.982, 2.022, 6.68], [10.392, 9.069, 8.931], [5.583, 7.717, 12.832], [5.384, 8.478, 9.95], [8.084, 6.983, 12.999], [2.26, 1.358, 7.196], [3.602, 4.779, 7.464], [3.718, 9.927, 8.689], [9.142, 1.407, 11.31], [2.317, 4.683, 5.273], [7.964, 2.334, 10.589], [2.289, 9.71, 11.957], [7.567, 8.204, 8.52], [1.594, 2.268, 6.047], [10.159, 4.002, 5.435], [4.715, 6.122, 5.544], [6.066, 3.047, 6.349], [2.18, 5.767, 10.92], [5.653, 0.63, 10.115], [0.318, 7.854, 7.955], [0.245, 6.421, 8.728], [8.114, 0.083, 11.23], [8.157, 9.908, 6.42], [1.761, 0.606, 12.521], [4.162, 3.597, 8.407], [1.553, 9.518, 10.522], [8.406, 7.509, 14.565], [7.372, 3.883, 5.825], [3.384, 2.216, 8.008], [7.768, 0.681, 8.562], [3.17, 9.232, 7.312], [5.41, 7.195, 6.554], [3.446, 3.836, 9.86], [6.939, 6.619, 10.6], [1.236, 1.639, 15.822], [5.585, 6.609, 8.068], [2.811, 0.039, 6.419], [3.839, 9.869, 11.481], [9.612, 7.793, 6.834], [8.996, 4.578, 7.71], [4.389, 8.449, 6.622], [5.712, 3.369, 7.921], [9.814, 6.832, 14.846], [4.293, 0.078, 22.298], [3.414, 7.328, 15.118], [5.766, 0.079, 20.913], [4.619, 7.636, 18.962], [3.001, 8.836, 22.671], [8.286, 7.077, 20.719], [5.862, 3.486, 17.135], [10.425, 0.713, 15.849], [2.762, 0.172, 18.401], [8.289, 3.578, 20.72], [2.431, 0.782, 16.514], [4.294, 3.578, 22.301], [6.878, 5.331, 21.205], [5.402, 6.652, 17.415], [1.252, 3.605, 18.426], [5.761, 7.08, 20.911], [0.194, 1.828, 22.721], [0.194, 8.83, 22.724], [6.581, 2.35, 15.719], [4.413, 1.426, 18.642], [8.135, 3.512, 18.322], [5.941, 0.506, 16.303], [6.824, 1.971, 19.089], [3.04, 0.079, 20.713], [5.441, 8.827, 22.726], [9.382, 7.794, 17.812], [9.546, 3.578, 22.302], [7.294, 7.212, 15.729], [1.627, 5.333, 21.199], [4.41, 9.441, 18.157], [8.321, 2.538, 16.545], [1.908, 8.473, 12.91], [1.631, 1.83, 21.198], [0.51, 7.082, 20.908], [1.152, 5.493, 19.106], [6.881, 1.828, 21.206], [3.032, 7.098, 17.952], [1.788, 1.795, 19.115], [7.626, 6.735, 17.769], [0.945, 7.29, 18.051], [5.766, 3.58, 20.914], [0.862, 8.592, 16.391], [1.63, 8.831, 21.197], [0.515, 0.08, 20.908], [0.192, 5.33, 22.724], [5.439, 5.33, 22.727], [1.286, 5.844, 13.532], [6.306, 0.086, 18.259], [9.543, 7.079, 22.301], [8.292, 0.072, 20.721], [3.388, 4.233, 17.898], [1.625, 8.999, 19.029], [8.127, 10.258, 17.61], [9.515, 9.569, 16.446], [3.038, 3.581, 20.717], [9.548, 0.076, 22.3], [8.252, 5.331, 22.675], [8.254, 1.831, 22.676], [1.398, 7.282, 14.839], [2.998, 5.335, 22.67], [7.358, 4.269, 14.756], [6.814, 5.17, 19.104], [6.879, 8.829, 21.204], [3.034, 7.088, 20.715], [0.513, 3.581, 20.909], [3.002, 1.832, 22.67], [4.29, 7.081, 22.299], [5.442, 1.828, 22.727], [3.699, 5.78, 16.484], [1.514, 5.946, 16.401], [8.252, 8.828, 22.677], [4.886, 3.288, 18.816], [5.371, 8.794, 15.087], [9.791, 4.351, 15.24], [8.708, 5.195, 17.321], [1.066, 3.082, 16.544], [0.23, 6.874, 11.658], [6.575, 8.56, 19.021], [9.929, 3.053, 18.665], [3.62, 6.195, 12.791]]}, "structure_after_r2SCAN": {"cell_angstrom": [10.5, 10.5, 28.0], "elements": "O Si Si Si O O O Si O O O Si Si O Si O Si Si Si O Si O O Si O O O Si Si O O O O O Si O O Si O O Si O O O O Si O O Si O O O O Si O Si O O O Si Si O O Si O O O O O O O O Hf O O Hf O O O O Hf O O Hf Hf O Hf O O O Hf O Hf O O O O O Hf O Hf O O O Hf O O Hf O O Hf Hf O O Hf O O O O Hf Hf O O O O Hf O Hf O O Hf O O O Hf O O O Hf O Hf O O Hf Sr Sr O O Sr O O Sr", "tags": "11100011111001000110111001011001110001011000001100101011000001110010000121212211121221122211111221212111221211112122221122111122221211222222112111111111", "positions_angstrom": [[1.83, 3.084, 11.712], [1.991, 4.248, 10.579], [6.366, 7.446, 9.278], [1.159, 3.825, 6.062], [6.919, 7.622, 6.077], [6.469, 1.469, 6.299], [0.353, 4.208, 9.984], [1.142, 2.063, 12.753], [9.974, 2.051, 12.564], [5.882, 3.042, 13.964], [8.908, 9.511, 14.622], [8.874, 3.632, 6.387], [10.361, 4.846, 8.562], [1.507, 2.474, 14.243], [3.841, 4.795, 5.865], [1.033, 4.197, 7.648], [7.846, 0.888, 6.976], [7.242, 0.961, 10.067], [4.622, 9.923, 10.04], [4.77, 3.497, 5.466], [6.756, 6.966, 12.23], [10.307, 0.986, 10.297], [5.016, 5.357, 14.854], [8.081, 8.376, 6.961], [1.217, 0.791, 8.298], [6.266, 5.43, 12.576], [1.856, 8.238, 7.479], [6.235, 4.63, 14.019], [0.633, 10.39, 9.49], [8.982, 2.022, 6.68], [10.392, 9.069, 8.931], [5.664, 7.973, 12.772], [5.367, 8.515, 9.92], [8.199, 7.384, 12.913], [2.26, 1.358, 7.196], [3.602, 4.779, 7.464], [3.718, 9.927, 8.689], [9.148, 1.446, 11.31], [2.317, 4.683, 5.273], [7.993, 2.376, 10.554], [2.318, 9.755, 11.936], [7.567, 8.204, 8.52], [1.594, 2.268, 6.047], [10.159, 4.002, 5.435], [4.715, 6.122, 5.544], [6.066, 3.047, 6.349], [2.178, 5.753, 11.005], [5.659, 0.686, 10.074], [0.318, 7.854, 7.955], [0.245, 6.421, 8.728], [8.089, 0.148, 11.256], [8.157, 9.908, 6.42], [1.725, 0.581, 12.599], [4.162, 3.597, 8.407], [1.583, 9.579, 10.506], [8.646, 7.91, 14.451], [7.372, 3.883, 5.825], [3.384, 2.216, 8.008], [7.768, 0.681, 8.562], [3.17, 9.232, 7.312], [5.41, 7.195, 6.554], [3.47, 3.872, 9.855], [6.994, 6.739, 10.588], [1.556, 1.938, 15.814], [5.585, 6.609, 8.068], [2.811, 0.039, 6.419], [3.856, 9.985, 11.461], [9.612, 7.793, 6.834], [8.996, 4.578, 7.71], [4.389, 8.449, 6.622], [5.712, 3.369, 7.921], [10.06, 7.168, 14.545], [4.677, 0.492, 22.232], [3.652, 7.626, 15.06], [6.149, 0.494, 20.848], [4.949, 8.035, 18.915], [3.384, 9.25, 22.605], [8.67, 7.492, 20.653], [6.234, 3.804, 17.062], [10.742, 1.042, 15.996], [3.119, 0.579, 18.352], [8.673, 3.993, 20.654], [2.796, 1.087, 16.429], [4.677, 3.993, 22.235], [7.261, 5.746, 21.139], [5.72, 7.043, 17.36], [1.659, 4.02, 18.325], [6.144, 7.494, 20.845], [0.578, 2.243, 22.656], [0.578, 9.244, 22.658], [6.954, 2.647, 15.671], [4.778, 1.822, 18.598], [8.509, 3.895, 18.24], [6.25, 0.845, 16.265], [7.198, 2.369, 19.029], [3.424, 0.494, 20.647], [5.825, 9.242, 22.66], [9.69, 8.167, 17.77], [9.929, 3.993, 22.236], [7.6, 7.616, 15.666], [2.011, 5.748, 21.133], [4.742, 9.828, 18.104], [8.701, 2.909, 16.478], [2.016, 8.477, 12.85], [2.014, 2.245, 21.132], [0.893, 7.496, 20.842], [1.533, 5.89, 19.07], [7.264, 2.243, 21.14], [3.358, 7.519, 17.89], [2.157, 2.215, 19.036], [7.931, 7.108, 17.711], [1.275, 7.675, 18.058], [6.149, 3.994, 20.848], [1.137, 8.864, 16.308], [2.013, 9.246, 21.131], [0.898, 0.495, 20.842], [0.576, 5.745, 22.658], [5.822, 5.744, 22.661], [1.559, 5.881, 13.706], [6.62, 0.469, 18.228], [9.927, 7.494, 22.235], [8.675, 0.487, 20.655], [3.78, 4.635, 17.876], [1.972, 9.415, 18.965], [8.421, 10.632, 17.548], [9.793, 9.889, 16.424], [3.422, 3.996, 20.651], [9.932, 0.491, 22.234], [8.636, 5.746, 22.609], [8.638, 2.246, 22.61], [1.644, 7.504, 14.85], [3.382, 5.749, 22.604], [7.7, 4.592, 14.664], [7.136, 5.558, 19.03], [7.263, 9.244, 21.138], [3.418, 7.503, 20.649], [0.897, 3.996, 20.843], [3.386, 2.246, 22.604], [4.674, 7.495, 22.233], [5.826, 2.243, 22.661], [4.014, 6.153, 16.476], [1.779, 6.246, 16.46], [8.636, 9.243, 22.611], [5.289, 3.677, 18.767], [5.562, 9.14, 15.047], [10.15, 4.665, 15.233], [9.012, 5.59, 17.227], [1.524, 3.426, 16.447], [0.252, 6.807, 11.93], [6.907, 8.946, 18.962], [10.325, 3.51, 18.542], [3.774, 6.3, 12.78]]}, "run_times": ["melt and quench of 2 cells with the learned potential PET-MAD, 64 runs (152 atoms): 2,214 to 6,472 s each on 4 vCPUs (AMD EPYC, Intel Xeon).", "r²SCAN relaxation, 128 runs (152 atoms): 79 to 532 s each on 16 vCPUs (AMD EPYC, Intel Xeon).", "HSE06 single point, 4 runs (152 atoms): 392 to 471 s each on 16 vCPUs (AMD EPYC)."]}